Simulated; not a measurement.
{"material": "amorphous SiO₂/largely crystalline HfO₂ with an oxide layer of 50% Lu and 50% Nb, at 3.6×10¹⁴ cations/cm²", "family": "thinner and thicker dipole layers between amorphous silica and largely crystalline hafnia", "design": {"dopant": "Lu", "codopant": "Nb", "share": 50, "cations": 4}, "added_cations_1e14_per_cm2": {"Lu": 1.81, "Nb": 1.81}, "method": "Learned potentials made this structure. NEP89 quenched the two films, and PET-MAD relaxed them, and then, with every mass set to 25 u, melted the middle of the stack at 5000 K, held it at 3200 K for 4.5 ps, cooled it to 1400 K in 9 ps and then to 100 K, and relaxed it. r²SCAN at 500 eV (PAW, Γ point, dipole correction) then relaxed it for up to 12 steps, towards 0.12 eV/Å. Atoms tagged 0 stayed where the potentials put them, and those tagged 2 moved as one body. The undoped stacks' and crystalline oxides' values were calculated beforehand in the DFT code, with the same PAW files. A threshold shift is the vacuum step of a blank, which is the same stack with a layer of HfO₂, less this stack's. The blank's layer has as many cations as this one. What HSE06 adds to the blank is taken from a blank with eight. No cell was tested for whether bonds still join the silica to the hafnia.", "check_against_measurements": "At this dose the method failed its check. With La, Al and Y, mean shifts from the blank were 0.165 V off, where predicting no shift gives 0.166, though the three came out in the measured order. From the stack with no layer, which wasn't the check's zero, they were 0.05 V off. The measured values were interpolated or scaled from other doses, and the other elements and quantities are unchecked at this one. No measured shift was compared for Lu. No measured shift was compared for Nb.", "limits": "There is no silicon channel, gate metal or fixed charge, and the layer was put at the interface by hand. The potentials have no explicit long-range electrostatics. PET-MAD's energies favour large dipoles more than r²SCAN's do, so it probably exaggerates differences between layers. The slab's free faces can set its gap. The melt's height is fixed by an assumed volume for each oxide, which the added thickness mostly repeats.", "note": "This is one small glass. Its step scatters from glass to glass by 0.6 to 1.2 V, depending on the layer, so only the mean of many is a prediction. A state's shares are as the DFT code divides it among the atoms, and another division would give other shares.", "zero_of_the_shifts": "The blank only adds HfO₂ to HfO₂, which should shift nothing, yet its vacuum step lies 0.21 ± 0.05 V from that of the stack with no layer, for an unknown cause. So the zero of these shifts is unsure by about that much, and those from the blank were mostly more negative than the measured ones. This layer's mean shift is negative from the blank and positive from the stack with no layer, so the calculation doesn't show which way it moves a threshold.", "threshold_shift_of_all_cells_V": {"mean": -0.045, "standard_error": 0.076, "cells": 127, "mean_from_the_stack_with_no_layer": 0.175}, "r2SCAN": {"vacuum_step_hafnia_less_silica_eV": -2.542, "slab_gap_eV": 3.683, "highest_filled_state_shares": {"O": 0.95, "Si": 0.03, "Hf": 0.01, "Nb": 0.0, "Lu": 0.0}, "lowest_empty_state_shares": {"O": 0.33, "Si": 0.01, "Hf": 0.06, "Nb": 0.59, "Lu": 0.0}, "threshold_shift_V": 1.555, "largest_force_left_eV_per_angstrom": 0.102, "dopants": {"Lu": {"effective_coordination_number": 4.63, "oxygen_bond_angstrom": 2.198, "share_of_its_oxygens_on_Si": 0.2, "share_of_its_oxygens_on_Hf": 0.8}, "Nb": {"effective_coordination_number": 4.91, "oxygen_bond_angstrom": 1.945, "share_of_its_oxygens_on_Si": 0.2, "share_of_its_oxygens_on_Hf": 0.7}}, "Si_O_Si_bridges": 43, "oxygens_on_one_Si": 10, "O_O_bonds": 0}, "structure_from_the_learned_potentials": {"cell_angstrom": [10.5, 10.5, 28.0], "elements": "O O Si O O O O O O Si Si O Si Si Si O O O Si O O O Si O O O Si Si O O Si O O O Si O Si O O Si O O O O O Si O Si O Si Si O O Si Si Si O O O O O Si O O O O Si Si O O O O Hf Hf O Hf O O Hf O Hf O O Hf Hf O Hf O Hf O O O O O O Hf O O O O O Hf O Hf O O Hf Hf O O Hf O O O O O O O O O Hf O O O O Hf O O Hf Hf Hf O O Hf O Hf Hf O O O O O Hf O O O Nb O Nb O O O O Lu Lu O", "tags": "100001000111110101000100000111101001000111011101100111001001000100101010111212121111222121222211111122111121212122212122121122121111222222221122111111111111", "positions_angstrom": [[5.284, 4.499, 10.207], [2.27, 1.735, 8.452], [4.449, 5.534, 6.255], [8.019, 7.15, 5.262], [8.524, 3.012, 6.487], [0.191, 4.846, 10.579], [5.318, 6.712, 5.514], [0.569, 9.319, 8.702], [6.514, 10.289, 7.752], [3.037, 0.765, 9.629], [10.399, 8.575, 11.764], [5.682, 8.451, 9.618], [5.732, 8.855, 16.448], [0.657, 0.992, 11.522], [6.81, 8.898, 8.57], [8.247, 2.522, 13.568], [5.598, 1.404, 5.889], [8.311, 9.07, 9.198], [6.651, 0.181, 6.154], [6.735, 7.722, 7.46], [9.37, 0.597, 7.906], [0.765, 1.596, 13.034], [8.494, 4.187, 7.599], [1.124, 5.967, 8.378], [9.398, 8.479, 6.953], [2.342, 7.92, 7.231], [1.857, 1.486, 6.865], [9.878, 3.504, 10.206], [4.522, 0.942, 10.333], [1.466, 8.577, 12.195], [7.507, 2.938, 12.179], [7.057, 4.287, 8.3], [2.359, 6.58, 13.494], [2.818, 5.676, 6.161], [5.484, 4.293, 8.644], [6.37, 1.658, 15.253], [4.62, 2.615, 6.387], [8.17, 0.663, 5.718], [8.886, 5.684, 7.183], [5.475, 8.178, 11.203], [10.186, 10.184, 11.392], [6.158, 6.728, 11.523], [1.88, 10.378, 6.633], [3.975, 8.086, 11.782], [0.162, 2.16, 10.535], [0.822, 6.225, 10.004], [4.791, 5.529, 7.85], [2.547, 7.382, 12.101], [6.081, 9.592, 11.774], [1.972, 9.331, 7.866], [1.638, 6.504, 6.911], [8.503, 3.402, 11.017], [8.516, 1.416, 17.06], [5.584, 5.189, 11.653], [9.27, 1.555, 6.583], [6.573, 7.714, 5.84], [10.333, 7.452, 10.518], [0.367, 1.914, 6.306], [4.869, 4.063, 5.655], [6.63, 1.674, 11.671], [4.868, 2.918, 7.989], [9.285, 6.987, 6.301], [3.149, 9.836, 8.858], [6.632, 4.257, 12.441], [9.59, 3.572, 8.627], [6.321, 9.27, 5.368], [5.43, 0.597, 11.664], [9.541, 9.507, 8.209], [2.126, 0.671, 10.945], [3.066, 2.214, 6.068], [2.227, 6.477, 10.767], [0.346, 6.641, 5.91], [4.69, 2.675, 18.683], [8.371, 2.504, 18.697], [10.038, 1.157, 19.154], [3.091, 0.749, 21.201], [8.332, 6.31, 16.905], [8.341, 9.841, 20.722], [4.939, 7.984, 18.965], [6.59, 7.436, 22.735], [10.008, 10.39, 17.409], [6.675, 8.714, 15.186], [10.162, 3.682, 18.449], [0.738, 1.769, 14.984], [10.09, 5.996, 21.212], [3.087, 4.622, 22.685], [8.344, 3.332, 22.308], [3.27, 9.049, 18.564], [4.842, 8.584, 22.306], [1.16, 1.512, 17.169], [1.342, 7.113, 20.919], [4.839, 1.867, 20.915], [4.841, 7.115, 20.917], [3.089, 9.873, 22.669], [10.084, 8.906, 18.926], [8.504, 7.619, 18.456], [10.035, 0.255, 15.256], [2.754, 3.77, 18.451], [9.868, 3.286, 15.548], [10.052, 6.396, 18.996], [10.089, 7.435, 22.735], [3.091, 5.996, 21.212], [3.05, 1.235, 19.111], [1.234, 2.571, 18.872], [7.604, 3.795, 17.381], [2.601, 0.841, 15.23], [6.59, 5.999, 21.209], [2.942, 0.163, 17.248], [10.095, 2.182, 22.728], [4.321, 1.816, 16.976], [8.341, 8.586, 22.307], [4.485, 5.441, 15.649], [8.346, 4.591, 20.729], [1.345, 1.866, 20.91], [1.336, 9.838, 20.721], [5.108, 7.357, 16.981], [6.593, 9.878, 22.678], [1.301, 9.423, 17.151], [4.846, 9.839, 20.722], [10.096, 4.625, 22.686], [1.401, 7.968, 18.647], [3.091, 2.179, 22.735], [6.5, 1.838, 19.145], [7.044, 4.451, 15.115], [4.836, 4.589, 20.729], [4.84, 3.332, 22.31], [1.948, 4.514, 15.811], [6.591, 4.625, 22.68], [3.173, 5.359, 17.275], [3.272, 4.97, 14.203], [6.435, 5.449, 16.75], [3.264, 6.542, 19.08], [8.339, 7.115, 20.918], [10.093, 0.747, 21.202], [6.591, 2.185, 22.731], [1.341, 8.582, 22.306], [6.591, 0.75, 21.203], [3.093, 7.433, 22.738], [10.09, 9.876, 22.677], [8.342, 1.866, 20.915], [1.466, 6.58, 17.223], [5.098, 4.507, 17.931], [1.344, 3.331, 22.308], [1.341, 4.587, 20.727], [3.902, 2.997, 14.285], [4.241, 5.137, 12.492], [7.894, 2.838, 15.455], [6.642, 6.671, 19.082], [4.485, 1.396, 14.829], [9.402, 8.26, 12.984], [4.629, 0.695, 13.088], [6.327, 9.185, 17.981], [4.503, 9.872, 16.111], [8.632, 9.159, 14.659], [10.276, 5.16, 16.937], [8.902, 8.839, 16.768]]}, "structure_after_r2SCAN": {"cell_angstrom": [10.5, 10.5, 28.0], "elements": "O O Si O O O O O O Si Si O Si Si Si O O O Si O O O Si O O O Si Si O O Si O O O Si O Si O O Si O O O O O Si O Si O Si Si O O Si Si Si O O O O O Si O O O O Si Si O O O O Hf Hf O Hf O O Hf O Hf O O Hf Hf O Hf O Hf O O O O O O Hf O O O O O Hf O Hf O O Hf Hf O O Hf O O O O O O O O O Hf O O O O Hf O O Hf Hf Hf O O Hf O Hf Hf O O O O O Hf O O O Nb O Nb O O O O Lu Lu O", "tags": "100001000111110101000100000111101001000111011101100111001001000100101010111212121111222121222211111122111121212122212122121122121111222222221122111111111111", "positions_angstrom": [[5.261, 4.511, 10.199], [2.27, 1.735, 8.452], [4.449, 5.534, 6.255], [8.019, 7.15, 5.262], [8.524, 3.012, 6.487], [0.313, 4.816, 10.585], [5.318, 6.712, 5.514], [0.569, 9.319, 8.702], [6.514, 10.289, 7.752], [3.035, 0.769, 9.606], [10.371, 8.596, 11.694], [5.657, 8.473, 9.601], [5.498, 8.887, 16.228], [0.636, 0.983, 11.415], [6.81, 8.898, 8.57], [8.154, 2.464, 13.507], [5.598, 1.404, 5.889], [8.31, 9.063, 9.2], [6.651, 0.181, 6.154], [6.735, 7.722, 7.46], [9.37, 0.597, 7.906], [0.642, 1.648, 12.901], [8.494, 4.187, 7.599], [1.124, 5.967, 8.378], [9.398, 8.479, 6.953], [2.342, 7.92, 7.231], [1.857, 1.486, 6.865], [9.946, 3.512, 10.182], [4.534, 0.965, 10.26], [1.434, 8.654, 12.132], [7.51, 2.961, 12.095], [7.057, 4.287, 8.3], [2.302, 6.653, 13.406], [2.818, 5.676, 6.161], [5.484, 4.293, 8.644], [6.164, 1.716, 15.155], [4.62, 2.615, 6.387], [8.17, 0.663, 5.718], [8.886, 5.684, 7.183], [5.474, 8.222, 11.186], [10.147, 10.19, 11.284], [6.148, 6.771, 11.511], [1.88, 10.378, 6.633], [3.979, 8.185, 11.789], [0.192, 2.126, 10.388], [0.852, 6.231, 9.989], [4.791, 5.529, 7.85], [2.537, 7.482, 12.04], [6.131, 9.635, 11.728], [1.972, 9.331, 7.866], [1.638, 6.504, 6.911], [8.613, 3.444, 11.058], [8.298, 1.513, 16.915], [5.585, 5.229, 11.618], [9.27, 1.555, 6.583], [6.573, 7.714, 5.84], [10.318, 7.419, 10.507], [0.367, 1.914, 6.306], [4.869, 4.063, 5.655], [6.65, 1.718, 11.526], [4.868, 2.918, 7.989], [9.285, 6.987, 6.301], [3.149, 9.836, 8.858], [6.654, 4.288, 12.361], [9.59, 3.572, 8.627], [6.321, 9.27, 5.368], [5.458, 0.633, 11.56], [9.541, 9.507, 8.209], [2.142, 0.663, 10.939], [3.066, 2.214, 6.068], [2.263, 6.577, 10.703], [0.346, 6.641, 5.91], [4.477, 2.744, 18.488], [8.168, 2.61, 18.543], [9.838, 1.252, 18.974], [2.874, 0.885, 21.011], [8.122, 6.396, 16.713], [8.124, 9.977, 20.532], [4.712, 8.068, 18.763], [6.372, 7.572, 22.546], [9.797, 10.477, 17.23], [6.449, 8.703, 14.98], [9.969, 3.773, 18.281], [0.556, 1.86, 14.829], [9.873, 6.133, 21.022], [2.87, 4.759, 22.496], [8.127, 3.468, 22.119], [3.048, 9.125, 18.386], [4.625, 8.72, 22.116], [0.96, 1.586, 16.988], [1.125, 7.249, 20.73], [4.622, 2.003, 20.726], [4.624, 7.251, 20.728], [2.872, 10.009, 22.479], [9.849, 9.0, 18.741], [8.277, 7.715, 18.244], [9.83, 0.362, 15.102], [2.564, 3.851, 18.3], [9.681, 3.366, 15.437], [9.842, 6.504, 18.811], [9.872, 7.571, 22.545], [2.874, 6.132, 21.022], [2.831, 1.313, 18.928], [1.034, 2.655, 18.676], [7.412, 3.902, 17.257], [2.393, 0.868, 15.062], [6.373, 6.135, 21.019], [2.724, 0.222, 17.065], [9.878, 2.318, 22.539], [4.107, 1.875, 16.796], [8.124, 8.723, 22.117], [4.304, 5.443, 15.49], [8.129, 4.727, 20.539], [1.128, 2.003, 20.72], [1.119, 9.974, 20.532], [4.846, 7.412, 16.786], [6.376, 10.015, 22.488], [1.075, 9.495, 16.98], [4.629, 9.976, 20.533], [9.878, 4.761, 22.497], [1.161, 8.032, 18.451], [2.874, 2.315, 22.546], [6.293, 1.923, 18.971], [6.852, 4.473, 14.968], [4.619, 4.725, 20.54], [4.623, 3.468, 22.121], [1.762, 4.555, 15.662], [6.374, 4.762, 22.49], [2.967, 5.428, 17.1], [3.114, 4.972, 14.043], [6.235, 5.498, 16.567], [3.041, 6.629, 18.896], [8.122, 7.252, 20.728], [9.876, 0.884, 21.012], [6.374, 2.321, 22.542], [1.124, 8.718, 22.117], [6.374, 0.886, 21.014], [2.876, 7.569, 22.548], [9.873, 10.013, 22.487], [8.125, 2.002, 20.726], [1.253, 6.652, 17.032], [4.901, 4.572, 17.761], [1.126, 3.467, 22.118], [1.124, 4.723, 20.537], [3.634, 2.979, 14.079], [4.249, 5.191, 12.463], [7.707, 2.865, 15.34], [6.433, 6.774, 18.904], [4.287, 1.414, 14.671], [9.358, 8.308, 12.911], [4.626, 0.733, 12.962], [6.106, 9.231, 17.753], [4.289, 9.933, 15.905], [8.405, 9.286, 14.453], [10.062, 5.234, 16.736], [8.659, 8.961, 16.576]]}, "run_times": ["melt and quench of 2 cells with the learned potential PET-MAD, 64 runs (156 atoms): 2,317 to 8,830 s each on 4 vCPUs (AMD EPYC, Intel Xeon).", "r²SCAN relaxation, 128 runs (156 atoms): 82 to 700 s each on 16 vCPUs (AMD EPYC, Intel Xeon).", "HSE06 single point, 4 runs (156 atoms): 394 to 645 s each on 16 vCPUs (AMD EPYC, Intel Xeon)."]}